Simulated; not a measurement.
{"material": "amorphous SiO₂/largely crystalline HfO₂ with an oxide layer of 75% Tm and 25% Po", "family": "dipole layers between amorphous silica and largely crystalline hafnia", "design": {"dopant": "Po", "codopant": "Tm", "share": 75}, "added_cations_1e14_per_cm2": {"Po": 1.81, "Tm": 5.44}, "method": "Learned potentials made this structure. NEP89 quenched the two films, and PET-MAD relaxed them, and then, with every mass set to 25 u, melted the middle of the stack at 5000 K, held it at 3200 K for 4.5 ps, cooled it to 1400 K in 9 ps and then to 100 K, and relaxed it. r²SCAN in our DFT code at 500 eV (PAW, Γ point, dipole correction) then relaxed it for up to 12 steps, towards 0.12 eV/Å. Atoms tagged 0 stayed where the potentials put them, and those tagged 2 moved as one body. The undoped stacks' and crystalline oxides' values were calculated beforehand in our DFT code, with the same PAW files. A threshold shift is the vacuum step of a blank, which is the same stack with a layer of HfO₂, less this stack's. The learned potential is poor for open 4f shells, so it melted Lu in place of Tm, and only the DFT relaxation tells the two apart. There Tm is trivalent, with its 4f electrons held in the core, so their levels are left out of the gap.", "check_against_measurements": "This method missed its check: for six elements, differences between mean shifts were 0.32 V off, where 0.25 was allowed and predicting no change gives 0.44. That supports a large change's direction, and not its size. The other quantities are unchecked. No measured shift was compared for Po. No measured shift was compared for Tm.", "limits": "There is no silicon channel, gate metal or fixed charge, and the layer was put at the interface by hand. The potentials have no explicit long-range electrostatics. PET-MAD's energies favour large dipoles more than r²SCAN's do, so it probably exaggerates differences between layers. The slab's free faces can set its gap. The melt's height is fixed by an assumed volume for each oxide, which the added thickness mostly repeats.", "note": "This is one small glass. Its step scatters from glass to glass by 0.6 to 1.2 V, depending on the layer, so only the mean of many is a prediction. A state's shares are as our DFT code divides it among the atoms, and another division would give other shares.", "caution": "Some of these results are doubtful; see the notes after them.", "zero_of_the_shifts": "The blank only adds HfO₂ to HfO₂, which should shift nothing, yet its vacuum step lies 0.26 ± 0.05 V from that of the stack with no layer, for an unknown cause. So the zero of these shifts is unsure by about that much, and those from the blank were mostly more negative than the measured ones.", "threshold_shift_of_all_cells_V": {"mean": -0.529, "standard_error": 0.073, "cells": 125, "mean_from_the_stack_with_no_layer": -0.262}, "r2SCAN": {"vacuum_step_hafnia_less_silica_eV": -0.146, "slab_gap_eV": 3.581, "highest_filled_state_shares": {"O": 0.96, "Si": 0.0, "Hf": 0.04, "Tm": 0.0, "Po": 0.0}, "lowest_empty_state_shares": {"O": 0.47, "Si": 0.01, "Hf": 0.09, "Tm": 0.02, "Po": 0.42}, "threshold_shift_V": -1.131, "largest_force_left_eV_per_angstrom": 0.065, "dopants": {"Po": {"effective_coordination_number": 3.08, "oxygen_bond_angstrom": 2.028, "share_of_its_oxygens_on_Si": 0.17, "share_of_its_oxygens_on_Hf": 0.67}, "Tm": {"effective_coordination_number": 5.25, "oxygen_bond_angstrom": 2.231, "share_of_its_oxygens_on_Si": 0.38, "share_of_its_oxygens_on_Hf": 0.58}}, "Si_O_Si_bridges": 40, "oxygens_on_one_Si": 16, "O_O_bonds": 0}, "structure_from_the_learned_potentials": {"cell_angstrom": [10.5, 10.5, 29.0], "elements": "O O O O O O Si O Si Si Si O O O O O Si Si Si O O O O O O Si Si Si O O O Si O O O O Si O O O O Si O O O O Si Si O O Si Si O O Si O O O O O Si Si Si Si O O O Si O O O Si O O Hf O O Hf Hf Hf O O O Hf O O O O Hf O O O Hf O O Hf O O O O Hf O Hf O O Hf O O O O O O Hf Hf Hf O Hf Hf O O O Hf Hf O Hf O O O Hf O Hf O O O O O O O O Hf Hf O O Hf O O Tm O Tm Tm O O Tm O O O Po O Tm O Tm Po O O O", "tags": "010001100100101110101101100111011110100001101111011100001100000110101010222211121121122122122121222111221222211122111111122211121211212121222211111111111111111111111", "positions_angstrom": [[2.609, 7.785, 8.109], [7.595, 3.002, 11.008], [5.663, 5.964, 8.326], [4.306, 8.141, 6.161], [8.296, 1.01, 5.998], [6.014, 5.461, 13.412], [2.56, 10.043, 12.661], [8.242, 5.737, 7.321], [5.286, 4.387, 8.26], [9.21, 2.75, 11.041], [10.488, 8.053, 6.275], [6.395, 3.799, 7.25], [0.994, 6.405, 12.947], [2.153, 3.563, 5.541], [5.418, 3.631, 9.681], [9.532, 9.296, 9.744], [0.925, 5.49, 14.337], [8.825, 5.439, 5.835], [1.282, 7.186, 8.884], [3.838, 4.085, 7.598], [3.76, 1.257, 9.045], [1.207, 9.103, 12.47], [0.274, 1.742, 5.831], [5.927, 0.996, 10.39], [2.415, 9.343, 17.725], [6.728, 1.001, 6.328], [0.624, 3.317, 6.075], [5.143, 0.632, 15.893], [7.878, 7.116, 9.538], [9.43, 1.234, 10.511], [6.477, 1.127, 7.956], [5.252, 0.593, 8.92], [10.195, 4.401, 14.578], [5.16, 2.702, 12.176], [6.296, 1.435, 16.678], [6.797, 8.0, 7.345], [0.846, 3.99, 9.198], [1.538, 8.068, 5.757], [9.853, 0.628, 8.025], [2.889, 5.972, 6.086], [6.051, 10.086, 5.904], [0.702, 7.653, 11.918], [1.288, 0.295, 9.607], [4.785, 4.361, 5.181], [1.342, 7.657, 10.425], [1.89, 2.891, 9.871], [2.455, 1.346, 10.018], [10.178, 0.238, 9.514], [9.567, 6.902, 5.537], [9.969, 3.819, 10.056], [6.344, 4.23, 14.425], [8.564, 8.276, 10.477], [9.976, 4.324, 5.505], [4.895, 9.647, 8.225], [7.15, 6.618, 8.138], [6.222, 2.207, 5.344], [3.056, 7.908, 19.972], [1.288, 5.56, 9.114], [7.487, 4.775, 5.072], [0.604, 3.731, 7.629], [3.409, 4.463, 6.064], [5.507, 8.925, 6.907], [6.265, 3.812, 5.63], [6.013, 2.636, 10.836], [9.908, 2.548, 19.302], [0.049, 7.833, 7.927], [9.813, 2.746, 12.519], [2.859, 7.511, 6.525], [7.441, 3.13, 14.01], [9.984, 9.557, 5.926], [0.685, 7.762, 18.866], [9.77, 0.587, 6.418], [8.755, 3.784, 21.914], [1.762, 9.035, 21.921], [7.005, 10.448, 22.4], [3.505, 1.389, 23.928], [0.107, 5.297, 20.289], [1.928, 6.297, 19.609], [1.643, 9.478, 19.56], [5.257, 2.536, 23.502], [7.954, 5.106, 17.98], [5.813, 7.487, 18.839], [3.51, 9.08, 23.879], [9.303, 2.359, 14.4], [5.181, 9.573, 16.294], [1.758, 6.313, 22.111], [7.008, 6.639, 23.924], [3.293, 0.113, 20.231], [7.007, 5.198, 22.398], [1.758, 3.785, 21.917], [6.94, 10.409, 20.246], [5.26, 3.782, 21.915], [3.506, 10.448, 22.403], [8.69, 6.609, 14.373], [8.757, 9.033, 21.918], [5.274, 4.09, 19.853], [0.008, 6.639, 23.926], [5.256, 1.061, 22.114], [7.007, 1.39, 23.924], [5.398, 4.493, 17.838], [8.622, 0.793, 19.631], [8.171, 7.358, 16.852], [8.756, 2.536, 23.499], [3.508, 3.83, 23.873], [7.052, 4.982, 20.338], [1.759, 7.784, 23.504], [1.757, 1.062, 22.113], [0.006, 1.39, 23.926], [3.509, 6.637, 23.924], [2.477, 6.192, 17.676], [0.444, 6.457, 15.602], [3.704, 1.394, 16.028], [0.007, 10.45, 22.402], [3.507, 5.198, 22.398], [6.341, 6.424, 17.376], [2.241, 3.432, 18.104], [9.146, 5.399, 16.177], [1.442, 7.756, 16.853], [2.454, 8.53, 15.336], [6.564, 8.487, 13.92], [0.434, 1.789, 15.734], [5.258, 7.785, 23.5], [1.757, 2.536, 23.502], [0.006, 9.081, 23.877], [7.0, 3.161, 17.225], [4.829, 6.519, 16.066], [2.323, 4.761, 14.683], [8.757, 1.06, 22.111], [0.384, 2.777, 17.508], [5.255, 9.033, 21.915], [2.536, 2.157, 19.694], [3.541, 5.035, 20.24], [5.258, 6.31, 22.109], [7.43, 2.662, 19.105], [7.005, 9.081, 23.874], [10.48, 9.211, 16.24], [7.007, 3.832, 23.876], [1.484, 1.064, 18.407], [0.004, 3.832, 23.873], [0.007, 5.2, 22.399], [8.758, 7.785, 23.503], [8.758, 6.312, 22.112], [10.395, 10.413, 20.274], [8.94, 4.358, 19.613], [4.948, 3.628, 15.0], [2.837, 0.808, 11.522], [1.902, 0.182, 16.028], [7.068, 4.88, 15.773], [5.041, 9.138, 19.762], [3.537, 4.722, 16.476], [8.851, 3.076, 16.429], [8.648, 0.005, 17.858], [6.858, 10.425, 12.899], [3.877, 9.15, 12.838], [4.43, 2.363, 19.496], [8.495, 0.504, 14.136], [8.498, 9.357, 16.165], [2.324, 0.572, 13.904], [4.443, 8.248, 14.784], [7.46, 9.001, 11.386], [3.865, 2.168, 13.754], [7.431, 6.908, 12.92], [10.373, 4.721, 17.68], [5.385, 0.725, 14.246], [9.572, 7.541, 11.6]]}, "structure_after_r2SCAN": {"cell_angstrom": [10.5, 10.5, 29.0], "elements": "O O O O O O Si O Si Si Si O O O O O Si Si Si O O O O O O Si Si Si O O O Si O O O O Si O O O O Si O O O O Si Si O O Si Si O O Si O O O O O Si Si Si Si O O O Si O O O Si O O Hf O O Hf Hf Hf O O O Hf O O O O Hf O O O Hf O O Hf O O O O Hf O Hf O O Hf O O O O O O Hf Hf Hf O Hf Hf O O O Hf Hf O Hf O O O Hf O Hf O O O O O O O O Hf Hf O O Hf O O Tm O Tm Tm O O Tm O O O Po O Tm O Tm Po O O O", "tags": "010001100100101110101101100111011110100001101111011100001100000110101010222211121121122122122121222111221222211122111111122211121211212121222211111111111111111111111", "positions_angstrom": [[2.609, 7.785, 8.109], [7.586, 2.957, 10.873], [5.663, 5.964, 8.326], [4.306, 8.141, 6.161], [8.296, 1.01, 5.998], [5.6, 5.84, 13.23], [2.28, 10.318, 12.608], [8.242, 5.737, 7.321], [5.286, 4.387, 8.26], [9.213, 2.836, 11.0], [10.488, 8.053, 6.275], [6.395, 3.799, 7.25], [0.844, 6.693, 12.89], [2.153, 3.563, 5.541], [5.367, 3.645, 9.699], [9.473, 9.382, 9.71], [0.559, 5.845, 14.277], [8.825, 5.439, 5.835], [1.272, 7.232, 8.893], [3.838, 4.085, 7.598], [3.754, 1.301, 8.987], [0.932, 9.407, 12.305], [0.274, 1.742, 5.831], [5.892, 0.982, 10.344], [1.968, 9.847, 17.602], [6.728, 1.001, 6.328], [0.624, 3.317, 6.075], [4.804, 0.979, 15.982], [7.805, 7.19, 9.541], [9.601, 1.334, 10.542], [6.477, 1.127, 7.956], [5.226, 0.599, 8.883], [9.748, 4.861, 14.44], [5.248, 2.497, 12.186], [5.969, 1.894, 16.581], [6.797, 8.0, 7.345], [0.826, 4.061, 9.177], [1.538, 8.068, 5.757], [9.853, 0.628, 8.025], [2.889, 5.972, 6.086], [6.051, 10.086, 5.904], [0.52, 7.89, 11.85], [1.33, 0.314, 9.516], [4.785, 4.361, 5.181], [1.248, 7.769, 10.401], [1.882, 2.972, 9.81], [2.429, 1.432, 9.936], [10.21, 0.281, 9.512], [9.567, 6.902, 5.537], [9.933, 3.913, 10.001], [5.968, 4.671, 14.292], [8.443, 8.424, 10.447], [9.976, 4.324, 5.505], [4.895, 9.647, 8.225], [7.15, 6.618, 8.138], [6.222, 2.207, 5.344], [2.528, 8.427, 19.829], [1.302, 5.611, 9.11], [7.487, 4.775, 5.072], [0.604, 3.731, 7.629], [3.409, 4.463, 6.064], [5.507, 8.925, 6.907], [6.265, 3.812, 5.63], [6.009, 2.62, 10.788], [9.467, 3.091, 19.162], [0.049, 7.833, 7.927], [9.693, 2.998, 12.501], [2.859, 7.511, 6.525], [7.125, 3.645, 13.853], [9.984, 9.557, 5.926], [0.195, 8.274, 18.655], [9.77, 0.587, 6.418], [8.235, 4.385, 21.732], [1.242, 9.636, 21.739], [6.486, 11.049, 22.217], [2.986, 1.99, 23.746], [-0.417, 5.868, 20.112], [1.41, 6.799, 19.429], [1.126, 9.964, 19.416], [4.737, 3.136, 23.32], [7.537, 5.592, 17.832], [5.323, 7.891, 18.775], [2.991, 9.681, 23.697], [8.922, 2.795, 14.322], [4.844, 9.98, 16.574], [1.239, 6.914, 21.929], [6.488, 7.24, 23.741], [2.772, 0.659, 20.045], [6.487, 5.799, 22.216], [1.238, 4.386, 21.735], [6.44, 10.96, 20.048], [4.741, 4.383, 21.733], [2.987, 11.048, 22.22], [8.3, 7.122, 14.269], [8.237, 9.634, 21.735], [4.74, 4.67, 19.701], [-0.511, 7.24, 23.744], [4.736, 1.662, 21.932], [6.488, 1.991, 23.742], [4.981, 4.973, 17.677], [8.132, 1.315, 19.468], [7.742, 7.87, 16.732], [8.237, 3.137, 23.317], [2.989, 4.431, 23.691], [6.536, 5.521, 20.154], [1.24, 8.385, 23.321], [1.238, 1.663, 21.931], [-0.513, 1.991, 23.744], [2.99, 7.238, 23.742], [2.066, 6.709, 17.518], [0.078, 6.923, 15.433], [3.371, 1.76, 15.942], [-0.512, 11.05, 22.22], [2.988, 5.799, 22.215], [5.938, 6.924, 17.28], [1.807, 3.955, 17.957], [8.725, 5.923, 16.039], [1.041, 8.248, 16.683], [2.122, 9.041, 15.23], [6.194, 8.85, 13.771], [0.01, 2.265, 15.592], [4.738, 8.386, 23.317], [1.238, 3.136, 23.319], [-0.513, 9.682, 23.695], [6.584, 3.669, 17.108], [4.445, 6.991, 15.935], [1.889, 5.048, 14.686], [8.238, 1.66, 21.929], [-0.077, 3.306, 17.361], [4.736, 9.634, 21.732], [2.042, 2.629, 19.532], [3.037, 5.627, 20.068], [4.738, 6.911, 21.927], [7.0, 3.165, 18.978], [6.485, 9.682, 23.692], [10.08, 9.701, 16.034], [6.488, 4.433, 23.693], [1.006, 1.588, 18.189], [-0.515, 4.433, 23.69], [-0.512, 5.801, 22.217], [8.238, 8.386, 23.32], [8.239, 6.913, 21.929], [9.92, 10.978, 20.106], [8.434, 4.862, 19.52], [4.596, 3.985, 14.831], [2.725, 1.043, 11.484], [1.463, 0.669, 15.941], [6.653, 5.365, 15.626], [4.524, 9.63, 19.53], [3.122, 5.182, 16.404], [8.434, 3.549, 16.321], [8.276, 0.506, 17.695], [6.464, 10.775, 12.756], [3.58, 9.413, 12.768], [3.928, 2.932, 19.368], [8.056, 0.936, 14.047], [8.108, 9.859, 16.036], [2.0, 0.9, 13.794], [4.154, 8.795, 14.801], [7.33, 9.221, 11.294], [3.651, 2.358, 13.693], [7.041, 7.271, 12.82], [9.994, 5.262, 17.476], [5.026, 0.791, 14.333], [9.409, 7.694, 11.566]]}, "notes_on_the_results": {"known_limit": "Where our DFT code holds a lanthanide's 4f shell in the core, it uses pslibrary's PAW files with an added f projector. That projector was set by agreement with VASP, so a repeat in VASP isn't wholly independent. "}, "run_times": ["melt and quench of 2 cells with the learned potential PET-MAD, 64 runs (165 atoms): 2,279 to 7,648 s each on 4 vCPUs (AMD EPYC, Intel Xeon).", "r²SCAN relaxation in our DFT code, 127 runs (165 atoms): 363 to 1,879 s each on 16 vCPUs (AMD EPYC, Intel Xeon).", "HSE06 single point in our DFT code, 4 runs (165 atoms): 775 to 1,304 s each on 16 vCPUs (AMD EPYC, Intel Xeon)."]}